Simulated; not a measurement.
{"formula": "Hf7TiO16", "space_group": "P-1", "property": "Bader charges", "method": {"name": "r²SCAN, with Bader's analysis of the density", "program": "our DFT code", "known_error": "In our tests on over 100 crystals, our DFT code's and VASP's mean charges of an element differed by 0.01 e in the median, and by about 0.3 e at most, in perchlorates, where our DFT code's match a calculation with all the electrons."}, "notes": ["Sites are numbered by element in the order of the structure's list, and are given only where an element's atoms differ by 0.05 e or more.", "A Bader charge is not an oxidation state: in a salt it's usually smaller, and in an alloy it also counts how the atoms share the space.", "Our own script averages the atoms' charges, and gives any maximum of the density on a bond between two like atoms of a non-metal or metalloid to those atoms.", "The values leave out spin–orbit coupling.", "The remaining notes are on the crystal's structure and ground state.", "In a wide-gap oxide of Ti, V, Nb, Ta, Mo or W, the gap in r²SCAN is typically 0 to 15% below the measured edge of absorption, by our tests."], "structure": {"cell": {"a": 8.411, "b": 8.476, "c": 9.424, "alpha": 111.07, "beta": 107.69, "gamma": 104.98}, "sites": [["Hf", "2i", 0.1209, 0.3688, 0.0363], ["Hf", "2i", 0.124, 0.8671, 0.5358], ["Hf", "2i", 0.1643, 0.1606, 0.2839], ["Hf", "2i", 0.3313, 0.8396, 0.2135], ["Hf", "2i", 0.3337, 0.3446, 0.7198], ["Hf", "2i", 0.3742, 0.1289, 0.9658], ["Hf", "2i", 0.3745, 0.6322, 0.4668], ["Ti", "2i", 0.1717, 0.6536, 0.778], ["O", "2i", 0.0878, 0.8821, 0.1413], ["O", "2i", 0.0891, 0.3914, 0.6436], ["O", "2i", 0.0993, 0.3963, 0.266], ["O", "2i", 0.1119, 0.9006, 0.7664], ["O", "2i", 0.1325, 0.0999, 0.4898], ["O", "2i", 0.1333, 0.595, 0.9847], ["O", "2i", 0.2387, 0.6975, 0.6185], ["O", "2i", 0.244, 0.2041, 0.1148], ["O", "2i", 0.2573, 0.7997, 0.391], ["O", "2i", 0.2608, 0.303, 0.8926], ["O", "2i", 0.3617, 0.8979, 0.0081], ["O", "2i", 0.3671, 0.4058, 0.5154], ["O", "2i", 0.3897, 0.1007, 0.7346], ["O", "2i", 0.3894, 0.6017, 0.2362], ["O", "2i", 0.4049, 0.6212, 0.8593], ["O", "2i", 0.4131, 0.1202, 0.3599]], "relaxed_in": "r²SCAN", "starting_structure": "an ordered model of a disordered alloy, made by putting other elements into a structure from the Materials Project or the Crystallography Open Database and relaxing it with the learned potential PET-OMat"}, "values": {"mean_charges_e": {"Hf": 2.73, "Ti": 2.36, "O": -1.34}, "charges_of_unlike_sites_e": {"O1": -1.34, "O2": -1.26, "O3": -1.35, "O4": -1.36, "O5": -1.39, "O6": -1.36, "O7": -1.25, "O8": -1.34, "O9": -1.34, "O10": -1.34, "O11": -1.35, "O12": -1.39, "O13": -1.39, "O14": -1.39, "O15": -1.28, "O16": -1.34}, "mean_basin_volumes_Å3": {"Hf": 9.8, "Ti": 7.2, "O": 12.3}}, "ground_state": {"method": "r²SCAN", "program": "our DFT code", "energy_above_hull_meV_per_atom": 16, "magnetic_order": "none"}, "run_times": {"this_property": ["Our DFT code, r²SCAN single point with Bader charges (48 atoms, 80 k-points): 58 s on 16 vCPUs (AMD EPYC)."]}}